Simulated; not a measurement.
{"formula": "SbTeSe3", "space_group": "P2_1/m", "property": "surface energy and work function", "of": {"face": "(0 0 1)", "terminations": ["half a plane of Se, with Se at 0.35 Å and Sb at 1.76 Å beneath it as cut", "half a plane of Se, with Te at 2.18 Å beneath it as cut"]}, "method": {"name": "r²SCAN+rVV10 on a slab", "program": "dft", "known_error": "In our r²SCAN tests, work functions were 0.2 eV too low on average and up to 0.7 (37 faces of 16 crystals), and five elements' mean surface energies within 21% of measurement; compounds' are untested."}, "notes": ["The surface stress is rough: in our test on one face of a metal, it went from 0.8 to 1.9 N/m with the mesh and the thickness.", "Layers, chains or molecules can stay where the learned potential left them, with forces under the limit, so the outer atoms' moves are unsure.", "The cut leaves half of one plane on each side, and a face that ends in a whole plane can have very different values.", "The slab's two sides differ, so its energy and stress are their means, and any pair of numbers is in the order of the terminations.", "The slab is bare and stoichiometric. A learned potential (PET-OMat) chose its cut and starting positions, from which r²SCAN+rVV10 relaxed it, with its middle held. A reconstruction may have been missed, and no other thickness was tried.", "The values leave out spin–orbit coupling."], "caution": "Some of these results are doubtful; see the notes after them.", "values": {"mean_surface_energy_J_per_m2": null, "work_function_eV": [5.04, 4.61], "mean_tensile_surface_stress_averaged_over_directions_N_per_m": -0.2, "outer_atoms_move_out_from_slab_middle_A": [{"Se": -0.17}, {"Se": -0.68}]}, "structure": {"cell": {"a": 6.328, "b": 4.156, "c": 11.437, "beta": 97.55}, "sites": [["Sb", "2e", 0.257, 0.25, 0.0108], ["Te", "2e", 0.3717, 0.25, 0.3581], ["Se", "2e", 0.5635, 0.25, 0.834], ["Se", "2e", 0.7341, 0.25, 0.4579], ["Se", "2e", 0.9243, 0.25, 0.1348]], "relaxed_in": "r²SCAN+rVV10", "starting_structure": "a calculated one from the Alexandria database", "slab": {"atoms": 40, "thickness_A": 22.7, "surface_cell": {"a": 6.33, "b": 8.31, "gamma": 90.0}}}, "ground_state": {"method": "r²SCAN+rVV10", "program": "dft", "energy_above_hull_meV_per_atom": 109, "magnetic_order": "none"}, "notes_on_the_results": {"notes": ["Relaxed in a learned potential, the crystal would itself distort in this face's cell. That may have lowered the surface energy by up to 0.07 J/m², so it isn't given as a value. The slab's free planes may have distorted too, so its other values are less sure.", "The cut breaks 5.7 Sb–Se (2.87 to 2.98 Å) bonds per nm², besides 3.8 Te–Se (3.09 Å) contacts, for the two new faces together.", "Another cut of this face, which the learned potential puts about as low or lower, wasn't calculated to the end or failed a check."]}, "run_times": {"this_property": ["The learned potential PET-OMat, first guess at the structure, which DFT may not use (10 atoms): 9 s on 4 vCPUs (AMD EPYC).", "The learned potential PET-OMat, screening and relaxations of candidate slabs, 3 runs (at most 112 atoms): from 3.4 min (1 face) to 5.7 min (14 faces) on 16 vCPUs, summing to 13 min.", "r²SCAN+rVV10 relaxation in a fixed cell, 4 runs (cell with vacuum): from 64 s (30 atoms, 27 k-points, 9 steps) to 3.4 min (40 atoms, 30 k-points, 11 steps) on 16 vCPUs, summing to 9.1 min.", "r²SCAN+rVV10 single point, 4 runs (cell with vacuum): from 45 s (30 atoms, 65 k-points) to 96 s (40 atoms, 40 k-points) on 16 vCPUs (AMD EPYC), summing to 4.9 min.", "r²SCAN+rVV10 single point, 4 runs: from 34 s (20 atoms, 378 k-points) to 1.7 min (40 atoms, 63 k-points, cell with vacuum) on 16 vCPUs, summing to 3.9 min.", "r²SCAN+rVV10 single point, 2 runs: 81 s (10 atoms, 780 k-points) and 2.7 min (20 atoms, 117 k-points, cell with vacuum) on 4 vCPUs (AMD EPYC).", "r²SCAN+rVV10 relaxation in a fixed cell, 2 runs (cell with vacuum, 8 steps): 66 s (20 atoms, 54 k-points) and 3.0 min (40 atoms, 30 k-points) on 16 vCPUs.", "Together these used 9.5 vCPU-hours.", "These runs were for 6 cuts of its faces together."]}}